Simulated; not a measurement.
{"formula": "TaNbWMn", "space_group": "F-43m", "property": "plasma frequency and Fermi velocity", "method": {"name": "r²SCAN", "program": "The DFT code and BoltzTraP2 26.3.1", "known_error": "In our tests on 28 metals, its plasma frequencies missed the measured ones by 13% in the median and were mostly too high, most of all in the magnets Fe and FeSn, at 1.7 and 2.6 times the measured."}, "notes": ["BoltzTraP2 interpolated the bands from 120 irreducible k-points. The sums over the Fermi surface are at 300 K, without spin–orbit coupling. The plasma frequency is Drude's, unscreened. All electrons are taken to have one mean free path λ, which isn't calculated. Correlations that make electrons heavier are left out.", "These are the figures of the magnetic order that is given, and can change much with that order.", "The remaining notes are on the crystal's structure and ground state.", "r²SCAN can give a metal moments that are too large, or that the real one lacks, and can choose the wrong order."], "caution": "The crystal's structure or ground state is in some doubt; see the notes after the results.", "values": {"plasma_frequency_eV": 5.53, "rms_fermi_velocity_1e5_m_per_s": 6.81, "resistivity_times_mean_free_path_1e-16_ohm_m2": 11.9, "spin_polarisation_of_current_percent": -57}, "structure": {"cell": {"a": 6.313}, "sites": [["Ta", "4a", 0, 0, 0], ["Nb", "4b", 0.5, 0.5, 0.5], ["W", "4c", 0.25, 0.25, 0.25], ["Mn", "4d", 0.75, 0.75, 0.75]], "relaxed_in": "r²SCAN", "starting_structure": "a calculated one from the Alexandria database"}, "ground_state": {"method": "r²SCAN", "program": "dft", "energy_above_hull_meV_per_atom": 113, "magnetic_order": "ferromagnetic", "kind_of_order_is_decided_in_this_method": false}, "notes_on_the_results": {"notes": ["The mean plasma frequency is 2.56 eV for the majority spin and 4.90 eV for the minority spin, which add in squares. In these sums the two spins have 0.08 and 0.31 states per eV and atom, with root-mean-square velocities of 6.84 and 6.80 × 10⁵ m/s. With one relaxation time, the current's spin polarisation is 57%, in favour of the minority spin.", "The remaining notes are on the crystal's structure and ground state.", "The magnetic order is undecided, since the lowest states are too close to rank with confidence."]}, "run_times": {"this_property": ["r²SCAN single point with band energies, 2 runs (4 atoms, 3,456 k-points, spin-polarised): 29 s (bands at 56 k-points) and 42 s (bands at 120 k-points) on 4 vCPUs (Intel Xeon).", "r²SCAN single point with band energies (4 atoms, 3,456 k-points, bands at 320 k-points, spin-polarised): 24 s on 16 vCPUs (Intel Xeon).", "BoltzTraP2, band interpolation and Boltzmann transport, 2 runs (4 atoms, 9 bands): 26 s (56 irreducible k-points) and 26 s (120 irreducible k-points) on 4 vCPUs (AMD EPYC).", "Together these used 15 vCPU-minutes."]}}